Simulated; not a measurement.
{"formula": "Zr4Ir2N", "space_group": "Fd-3m", "property": "electric field gradients and quadrupole couplings", "method": {"name": "r²SCAN", "program": "dft", "known_error": "These runs use's own PAW data, which differ from the ground state's."}, "notes": ["The gradients are for atoms at rest. Vzz is the tensor's principal value of largest size. A coupling is the size of eQVzz/h, for the isotope's tabulated quadrupole moment Q (Stone, IAEA, INDC(NDS)-0833, 2021). A site's number counts its element's sites in the structure's order.", "Spin–orbit coupling is left out, which can move the gradients at and beside Ir. In our tests it moved some heavy elements' by next to nothing, and Bi's in Bi₂Se₃ by over half."], "caution": "Some of these results are doubtful; see the notes after them.", "values": {"sites": {"Zr1": {"Vzz_1e21_V_per_m2": -6.7, "asymmetry": 0.0, "isotope": "91Zr", "quadrupole_coupling_size_MHz": 28.5, "highest_NQR_line_MHz": 8.55}, "Zr2": {"Vzz_1e21_V_per_m2": 6.9, "asymmetry": 0.44, "isotope": "91Zr", "quadrupole_coupling_size_MHz": 29.4, "highest_NQR_line_MHz": 8.51}, "Ir": {"Vzz_1e21_V_per_m2": 10.2, "asymmetry": 0.0, "Vzz_axis": "along ⟨111⟩", "isotope": "191Ir", "quadrupole_coupling_size_MHz": 202, "highest_NQR_line_MHz": 101}, "N": {"Vzz_1e21_V_per_m2": 0.6, "asymmetry": 0.0, "isotope": "14N", "quadrupole_coupling_size_MHz": 0.296, "highest_NQR_line_MHz": 0.222}}}, "structure": {"origin_choice": 2, "cell": {"a": 12.423}, "sites": [["Zr", "16c", 0, 0, 0], ["Zr", "48f", 0.4414, 0.125, 0.125], ["Ir", "32e", 0.2159, 0.2159, 0.2159], ["N", "16d", 0.5, 0.5, 0.5]], "relaxed_in": "r²SCAN", "starting_structure": "a calculated one from the Materials Project"}, "ground_state": {"method": "r²SCAN", "program": "dft", "energy_above_hull_meV_per_atom": 0, "magnetic_order": "none"}, "notes_on_the_results": {"notes": ["Among the atoms of Ir, Vzz lies along 4 different directions.", "By Löwdin's projections in the DFT code, Ir's d orbitals hold 7.98 electrons, and dxy + dx²−y² − (dxz + dyz)/2 − dz² is +0.06, with z along the axis of Vzz. These counts move charge from anions to cations, so they compare only between sites with like neighbours, and to about 0.03 electron. A positive imbalance makes Vzz more positive, but uneven p orbitals, which aren't counted, often outweigh it.", "The gradient at Ir is less sure than the known error says.", "At Zr1, Zr2 and N, a coarser mesh of k-points may change the gradient by up to a quarter, or by 0.04 × 10²¹ V/m² where it is small."]}, "run_times": {"this_property": ["r²SCAN single point with electric field gradients (28 atoms, 6×6×6 k-mesh): 86 s on 4 vCPUs (Intel Xeon).", "r²SCAN single point with electric field gradients on a coarser k-mesh as a check (28 atoms, 5×5×5 k-mesh): 23 s on 4 vCPUs (Intel Xeon).", "r²SCAN single point (28 atoms, 6×6×6 k-mesh): 17 s on 16 vCPUs (AMD EPYC).", "Together these used 12 vCPU-minutes."]}}